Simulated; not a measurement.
{"formula": "PbTi3O7", "space_group": "P2_1/m", "property": "point defect", "of": {"defect": "Mn on Ti's site", "site": ["Ti", "2e", 0.5516, 0.25, 0.8986]}, "method": {"name": "HSE06 supercell at one k-point, with the atoms held where r²SCAN left them after a search in PBEsol, and corrected for its size", "program": "VASP 6.6.1, with our DFT code for the band gap and the permittivities, and pydefect 0.10.1 for the correction", "known_error": "Twelve levels of V to Ni in five semiconductors, none an oxide or halide, lay 0.2 eV too near the valence band on average and up to 0.75."}, "notes": ["VASP then ran HSE06 on four of the defect's structures and on the perfect cell, with the atoms held. Those are the states that were stable in r²SCAN or might become so, and the hybrid hasn't tested any other charge. The valence-band top is the perfect cell's highest level, moved by r²SCAN's step from its k-point to the true top, and the gap of 3.3 eV is HSE06's by our DFT code. These values leave out spin–orbit coupling, which hardly changes the ground state's gap.", "Where Mn has a partly filled d or f shell, its levels are less sure, since its structures and spins are r²SCAN's, and a hybrid too can misplace such a shell.", "Only the nearest neighbours are listed, so longer bonds may be left out.", "In such a compound of Pb and Ti, HSE06's gap may be too wide as well as too narrow, and the levels' depths err with it.", "The remaining notes are on the crystal's structure and ground state.", "The gap in r²SCAN is typically 20 to 30% too narrow, by our tests."], "caution": "Some of these results are doubtful; see the notes after them.", "structure": {"cell": {"a": 6.608, "b": 3.805, "c": 10.756, "beta": 98.2}, "sites": [["Pb", "2e", 0.0043, 0.25, 0.1503], ["Ti", "2e", 0.2537, 0.25, 0.6553], ["Ti", "2e", 0.5516, 0.25, 0.8986], ["Ti", "2e", 0.6942, 0.25, 0.5653], ["O", "2e", 0.2505, 0.25, 0.8237], ["O", "2e", 0.3556, 0.25, 0.4788], ["O", "2e", 0.4739, 0.25, 0.0732], ["O", "2e", 0.566, 0.25, 0.7143], ["O", "2e", 0.7444, 0.25, 0.383], ["O", "2e", 0.8324, 0.25, 0.9443], ["O", "2e", 0.9552, 0.25, 0.6291]], "relaxed_in": "r²SCAN", "starting_structure": "a calculated one from the Materials Project"}, "values": {"host_band_gap_eV": 3.31, "stable_charges": [0, -1, -2], "transition_levels": [{"charges": "0/-1", "above_valence_band_eV": 1.3, "below_conduction_band_eV": 2.01}, {"charges": "-1/-2", "above_valence_band_eV": 2.41, "below_conduction_band_eV": 0.9}]}, "ground_state": {"method": "r²SCAN", "program": "our DFT code", "energy_above_hull_meV_per_atom": 0, "magnetic_order": "none"}, "notes_on_the_results": {"notes": ["Charges from +3 to −3 were calculated, in a supercell of 88 atoms whose images lie 10.1 Å apart. There, at one mean-value k-point, away from Γ, VASP relaxed 41 defect structures with PBEsol, and then, with r²SCAN, the best at each charge that the defect held. A relaxation stops, often at its first step in the second functional, once it is predicted to gain under 4 meV more in the first or 8 meV in the second, and that gain is counted. One that runs out of steps may have up to 50 meV left. The size correction (after Kumagai and Oba) uses a static permittivity of 32 to 65 by axis. Of three sites it is on the one that is lowest at a charge of +3, by 0.05 and 0.25 eV in PBEsol. Its other charges were started only there, and on another site its levels may differ.", "As the Fermi level rises through the gap, the defect's charge goes from 0 to −1, then −2. (0/−1) lies 1.30 eV above the valence-band top and 2.01 eV below the conduction-band bottom. (−1/−2) lies 2.41 eV above the valence-band top and 0.90 eV below the conduction-band bottom. No positive state was found to be stable in the gap (though the crossing (+3/0) lies only 0.48 eV inside the valence band).", "Counting from the valence-band top, the study from r²SCAN's energies, in the same gap, has (0/−1) at 1.82 eV; (−1/−2) at 2.50 eV.", "At a charge of 0, with three unpaired electrons and 97% of the atoms' spin on one Mn, it has 6 O at 1.85 to 1.98 Å, where Ti had 6 O at 1.85 to 2.04 Å. At a charge of −1, with four unpaired electrons and 95% of the atoms' spin on one Mn, it has 6 O at 1.87 to 2.28 Å, where Ti had 6 O at 1.85 to 2.04 Å. At a charge of −2, with five unpaired electrons and 93% of the atoms' spin on one Mn, it has 6 O at 2.02 to 2.27 Å, where Ti had 6 O at 1.85 to 2.04 Å.", "At a charge of −2, HSE06 leaves a force of 0.7 eV/Å, net of any in the perfect cell, on an atom, so that state might gain up to some tenths of an eV by relaxing."]}, "run_times": {"this_property": ["Our DFT code, r²SCAN single point (22 atoms, 36 k-points): 9 s on 4 vCPUs (AMD EPYC).", "Our DFT code, HSE06 single point with band energies (22 atoms, 36 k-points, bands at 5 k-points): 2.2 min on 16 vCPUs (AMD EPYC).", "Our DFT code, r²SCAN single point with band energies (22 atoms, 80 k-points, bands at 4 k-points): 13 s on 4 vCPUs (AMD EPYC).", "Our DFT code, r²SCAN DFPT Γ-point phonons, permittivity and Born charges with their ground state (22 atoms, 60 k-points, further k-points of its own for the field's response): 64 s on 16 vCPUs (AMD EPYC).", "pydefect, finite-size charge corrections, 45 runs: 2 to 3 s each on 4 vCPUs, summing to 1.9 min.", "Its runs, timed or not, include those on the perfect crystal, and the semilocal search for the defect's structures."]}}